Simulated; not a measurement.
{"formula": "Sr8AuAs5", "space_group": "I-4", "property": "effective masses", "method": {"name": "r²SCAN+rVV10 without spin–orbit coupling or phonons, as the bare bands' conductivity masses, averaged over each edge's carriers at 300 K", "program": "The DFT code and BoltzTraP2 26.3.1", "known_error": "In our tests against HSE06 with spin–orbit coupling, r²SCAN's mean masses were 8% off for the electrons of 12 semiconductors and 13% off for the holes of nine, which were mostly too light."}, "notes": ["A carrier's mass is the harmonic mean over directions.", "The distance to the next band is the least at one k-point, among the states within 0.1 eV of the edge.", "Spin–orbit coupling on its heavy atoms can change the masses markedly.", "Coordinates of k are in the reciprocal axes of the conventional cell.", "The remaining notes are on the crystal's structure and ground state.", "The gap in r²SCAN+rVV10 is typically 20 to 30% too narrow, by our tests.", "With spin–orbit coupling a gap in r²SCAN+rVV10 is usually too narrow, so it needn't be nearer the real one than the gap without."], "values": {"electron_mass_mₑ": 2.6, "electron_masses_by_direction_mₑ": {"in the ab plane": 4.0, "along c": 1.5}, "electron_density_of_states_mass_mₑ": 6.8, "effective_density_of_conduction_states_at_300_K_per_cm3": 4.5e+20, "conduction_bottom_at": "zone-boundary point k = (0.5, 0, 0.5)", "distance_to_the_next_conduction_band_eV": 0.09, "hole_mass_mₑ": 1.4, "hole_masses_by_direction_mₑ": {"in the ab plane": 1.3, "along c": 1.9}, "hole_density_of_states_mass_mₑ": 3.1, "effective_density_of_valence_states_at_300_K_per_cm3": 1.3e+20, "valence_top_at": "near k = (0.27, 0, 0)", "distance_to_the_next_valence_band_eV": 0.0}, "structure": {"cell": {"a": 9.461, "c": 9.386}, "sites": [["Sr", "8g", 0.0706, 0.1878, 0.3157], ["Sr", "8g", 0.0733, 0.3311, 0.9449], ["Au", "2a", 0, 0, 0], ["As", "2c", 0, 0.5, 0.25], ["As", "8g", 0.133, 0.2518, 0.6302]], "relaxed_in": "r²SCAN+rVV10", "starting_structure": "a calculated one from the Alexandria database"}, "ground_state": {"method": "r²SCAN+rVV10", "program": "dft", "energy_above_hull_meV_per_atom": 0, "magnetic_order": "none"}, "run_times": {"this_property": ["r²SCAN+rVV10 single point with band energies, 6 runs (14 atoms, 3×3×3 k-mesh): from 7 s (bands at 21 k-points) to 91 s (bands at 320 k-points) on 16 vCPUs, summing to 4.9 min.", "BoltzTraP2, band interpolation and Boltzmann transport (14 atoms, 8 bands, 447 irreducible k-points): 10 s on 4 vCPUs (AMD EPYC).", "Together these used 79 vCPU-minutes."]}}